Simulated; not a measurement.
{"formula": "C10H18MnN4O10", "space_group": "C2/m", "property": "relaxed structure and formation energy", "method": {"name": "r²SCAN+U+rVV10 (U = 1.7 eV on Mn)", "program": "dft", "known_error": "On molecular and organic crystals with hydrogen in our tests, none with a Hubbard U, it put 14 formation energies 0.1 eV per atom below their measured enthalpies, and made volumes 5% too small, on average. Its competing phases and elements may have used any of our builds. Put on one zero, their energies agreed within 0.13 meV per atom in nine of ten, but about one magnetic run in fifty ended in another state."}, "notes": ["The hull is built from a list of measured and predicted phases of these elements, in the same method. Most of those were relaxed by a learned potential and then loosely by DFT, which in a few left the potential's cell as it was.", "The energies of the metals with a U, and of O₂, F₂ and Cl₂, each have a shift that is fitted to measured formation enthalpies.", "The formation energy leaves out zero-point energy, which matters with so much hydrogen.", "An organic compound can lie far above the hull and still keep, since its bonds change only over high barriers.", "The groups are judged by their atoms' distances, and leave out bonds to metals.", "A label such as N1 counts that element's sites, in the structure's order.", "The formation energy is relative to N₂ molecules, H₂ molecules, Mn's fitted energy, graphite and O₂'s fitted energy.", "Our list of phases has no other structure of this formula, so none was compared.", "In our tests on oxides of divalent Mn or Ni, the gap in r²SCAN with a U was mostly too narrow, by up to 1.8 eV.", "r²SCAN+U+rVV10 can choose the wrong magnetic order, or give one to a crystal that really has none."], "caution": "Some of these results are doubtful; see the notes after them.", "values": {"formation_energy_eV_per_atom": -0.638, "energy_above_hull_meV_per_atom": 186, "band_gap_eV": 1.52, "gap_is_direct": false, "least_direct_gap_eV": 1.54, "density_g_per_cm3": 1.81, "volume_Å3_per_atom": 8.75, "magnetic_order": "ferromagnetic", "kind_of_order_is_decided_in_this_method": false, "net_moment_μB_per_formula_unit": 5.0, "covalent_groups_of_non_metals_per_formula_unit": {"C5H3N2O2": 2, "H2O": 6}, "dimensions_of_bonding": 0, "is_polar": false, "nearest_neighbours_Å": {"H–O": 0.98, "H–C": 1.08, "C–O": 1.24, "N–C": 1.33, "C–C": 1.38, "Mn–O": 2.19}, "neighbours": {"N1": "1 C at 1.33 Å, 1 N at 1.33 Å (C–N–N 121°) and 1 Mn at 2.24 Å", "N2": "1 C at 1.33 Å and 1 N at 1.33 Å (C–N–N 119°)", "H1, H2 and H3": "1 C at 1.08 Å", "H4, H5 and H6": "1 O at 0.98 to 0.99 Å, facing 1 O at 1.67 to 1.74 Å (O–H···O 166 to 170°)", "H7": "1 O at 0.98 Å, facing 1 O at 1.76 Å (O–H···O 175°)", "Mn": "4 O at 2.19 Å and 2 N at 2.24 Å [MnO₄N₂ octahedron]", "C1 and C3": "1 H at 1.08 Å, 1 N at 1.33 Å and 1 C at 1.39 to 1.40 Å (N–C–C 123 to 124°)", "C2": "1 H at 1.08 Å and 2 C at 1.38 and 1.39 Å (C–C–C 117°)", "C4": "3 C (1 at 1.38, 1 at 1.40 and 1 at 1.51 Å)", "C5": "2 O at 1.24 and 1.27 Å (125° apart) and 1 C at 1.51 Å", "O1 and O2": "1 C at 1.24 to 1.27 Å", "O3": "2 H at 0.98 and 0.99 Å (106° apart)", "O4": "2 H at 0.98 and 0.99 Å (106° apart) and 1 Mn at 2.19 Å"}, "lowest_mixture_of_other_formulas": [{"formula": "(NH4)2CO3·H2O", "space_group": "Pnma", "share_of_atoms": 0.593, "formation_energy_eV_per_atom": -0.868, "structure_is_from": "OQMD"}, {"formula": "C", "share_of_atoms": 0.163}, {"formula": "NH4CH2O2N", "space_group": "Ibam", "share_of_atoms": 0.128, "formation_energy_eV_per_atom": -0.74, "structure_is_from": "the Materials Project"}, {"formula": "MnCO3", "space_group": "R-3c", "share_of_atoms": 0.116, "formation_energy_eV_per_atom": -1.842, "structure_is_from": "the Materials Project"}], "energy_above_that_mixture_meV_per_atom": 186}, "measured": ["Measured at 100 K: a = 19.117 Å, b = 6.774 Å, c = 6.232 Å and β = 97.34° (Inorganica Chimica Acta, 2020; COD 1564076). The relaxed volume is 6.0% smaller. In the measured cell, the relaxed fractional coordinates put every atom but H within 0.07 Å of its measured place, and every H within 0.30 Å. A measured place of H is often rough, above all where it was found with X-rays, which hardly see H and put it too near the atom that it is bonded to.", "Measured: volume 9.31 Å³/atom (100 K, diffraction)."], "structure": {"cell": {"a": 18.991, "b": 6.489, "c": 6.176, "beta": 98.78}, "sites": [["N", "4i", 0.1081, 0, 0.8949], ["N", "4i", 0.1661, 0, 0.0465], ["H", "4i", 0.0638, 0, 0.57], ["H", "4i", 0.1808, 0, 0.432], ["H", "4i", 0.2742, 0, 0.1137], ["H", "4i", 0.3883, 0, 0.3748], ["H", "4i", 0.3959, 0, 0.1245], ["H", "8j", 0.0087, 0.3246, 0.7253], ["H", "8j", 0.0701, 0.3259, 0.2251], ["Mn", "2a", 0, 0, 0], ["C", "4i", 0.1133, 0, 0.6826], ["C", "4i", 0.1785, 0, 0.6064], ["C", "4i", 0.2296, 0, 0.9813], ["C", "4i", 0.2391, 0, 0.7611], ["C", "4i", 0.3119, 0, 0.6928], ["O", "4i", 0.3148, 0, 0.493], ["O", "4i", 0.3657, 0, 0.8438], ["O", "4i", 0.4237, 0, 0.2721], ["O", "8j", 0.0313, 0.234, 0.2519]], "relaxed_in": "r²SCAN+U+rVV10 (U = 1.7 eV on Mn)", "before_relaxation": {"source": "a measured one from the Crystallography Open Database", "space_group": "C2/m", "cell": {"a": 19.117, "b": 6.774, "c": 6.232, "beta": 97.34}, "sites": [["N", "4i", 0.1074, 0, 0.8874], ["N", "4i", 0.1647, 0, 0.0408], ["H", "4i", 0.0747, 0, 0.5763], ["H", "4i", 0.1859, 0, 0.4578], ["H", "4i", 0.2679, 0, 0.0857], ["H", "4i", 0.3958, 0, 0.3564], ["H", "4i", 0.4025, 0, 0.1415], ["H", "8j", 0.0004, 0.3233, 0.7625], ["H", "8j", 0.0695, 0.2918, 0.216], ["Mn", "2a", 0, 0, 0], ["C", "4i", 0.1156, 0, 0.6805], ["C", "4i", 0.1816, 0, 0.608], ["C", "4i", 0.228, 0, 0.9776], ["C", "4i", 0.2399, 0, 0.7602], ["C", "4i", 0.3127, 0, 0.6936], ["O", "4i", 0.3172, 0, 0.4979], ["O", "4i", 0.3648, 0, 0.8411], ["O", "4i", 0.4257, 0, 0.2665], ["O", "8j", 0.0314, 0.2286, 0.2437]]}}, "notes_on_the_results": {"notes": ["DFT reaches this structure both by itself and after a learned potential has taken the relaxation's first steps. No distortion of lower symmetry was looked for, except any that an order of spins or orbitals brings, so the crystal may be unstable against one.", "Another state ties with parallel spins, which are shown by convention.", "The lowest orders that were compared lie within 1 meV per magnetic atom of each other, so in this method the crystal would order only below about 10 K, if at all, unless other pairs of spins couple more strongly.", "In a separate calculation of its elastic constants at 0 K, a strain lowered the structure's energy, so it came out mechanically unstable. These values are for it undistorted.", "Its volume ends 6% smaller than in the measured structure from which it began. The calculation leaves out thermal and zero-point expansion.", "The strongest bonds, judged by their lengths, form separate MnC₁₀O₈N₄H₁₄ and H₂O groups, and the shortest contact between those is H–O at 1.67 Å. Between atoms other than H it is O–O at 2.65 Å.", "The magnetic order is undecided, since the lowest states are too close to rank with confidence.", "The gap depends on the order: in r²SCAN+U+rVV10 and on the same k-points, another state, with opposed spins and no net moment, has a gap that is 0.06 eV wider.", "Occupations of the d shells' natural orbitals, out of 1 for each spin, with U = 1.7 eV on Mn: Mn, majority 1.00 × 2, 0.99 × 3 and minority 0.10, 0.08, 0.02, 0.01 × 2.", "The band gap is indirect, from the zone-boundary point k = (0.5, 0.5, −0.5) to the zone-boundary point k = (0, 0, 0.5). Both edges of the gap belong to the majority spin. The least direct gap within one spin lies at the zone-boundary point k = (0, 0, 0.5). Here k is in the reciprocal axes of the conventional cell."]}, "run_times": {"relaxation_and_ground_state": ["The learned potential PET-OMat, first guess at the structure, which DFT may not use (43 atoms): 30 s on 4 vCPUs (AMD EPYC).", "r²SCAN+U+rVV10 single point, 13 runs (spin-polarised): from 6 s (43 atoms, 15 k-points, light settings) to 18 s (86 atoms, 24 k-points, light settings) on 16 vCPUs (AMD EPYC), summing to 2.1 min.", "r²SCAN+U+rVV10 relaxation, 5 runs (spin-polarised): from 17 s (43 atoms, 15 k-points, 9 steps) to 47 s (86 atoms, 60 k-points, 2 steps) on 16 vCPUs (AMD EPYC), summing to 2.5 min.", "r²SCAN+U+rVV10 single point with band energies, 3 runs (43 atoms, 120 k-points, spin-polarised): from 14 s (bands at 10 k-points) to 29 s (bands at 68 k-points) on 16 vCPUs (AMD EPYC), summing to 67 s.", "Together these used 93 vCPU-minutes."]}}